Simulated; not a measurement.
{"formula": "Li4AgNp3Se8", "space_group": "R-3m", "property": "magnetic ground state among collinear orders", "method": {"name": "r²SCAN", "program": "dft", "known_error": "On compounds of Ce, Yb and the actinides in our tests, it told rightly whether a magnet has a net moment or is an antiferromagnet in 29 of 41, and gave moments to 30 of 43 that have no magnetic order."}, "notes": ["The moments are spins alone, and a site's is that within a sphere whose radius is about 0.4 of its atom's shortest bond.", "A label such as Se1 counts that element's sites, in the structure's order.", "The values with spin–orbit coupling rest on a further run, with no atom moved and the spins started along c. All the others leave it out. A small change in an actinide's spin doesn't show that the coupling matters little.", "The polarisation is averaged over about 0.1 eV.", "A partly filled 5f shell has several states in r²SCAN, and a calculation can end in one that is up to 0.1 eV per atom above the lowest, with another gap and another ranking of the magnetic orders.", "The moments on neptunium are the spins alone, without the orbital moment, which opposes the spin and is usually as large or larger. The real moments on neptunium, and their order, may be quite different, or they may vanish.", "The fillings of the 5f orbitals in these states weren't compared, so some of the difference between them may not be a coupling of the spins.", "r²SCAN can give a metal moments that are too large, or that the real one lacks, and can choose the wrong order."], "caution": "Some of these results are doubtful; see the notes after them.", "structure": {"cell": {"a": 8.162, "c": 19.453}, "sites": [["Li", "3a", 0, 0, 0], ["Li", "9e", 0.5, 0, 0], ["Ag", "3b", 0, 0, 0.5], ["Np", "9d", 0.5, 0, 0.5], ["Se", "6c", 0, 0, 0.2534], ["Se", "18h", 0.164, 0.836, 0.0823]], "relaxed_in": "r²SCAN", "starting_structure": "a calculated one from the Alexandria database"}, "values": {"magnetic_order": "ferromagnetic", "kind_of_order_is_decided_in_this_method": false, "net_moment_μB_per_formula_unit": 10.0, "magnetisation_T": 0.31, "site_moments_μB": {"Ag": -0.07, "Np": [3.46, 3.14], "Se1": -0.06, "Se2": -0.1}, "spin_polarisation_at_fermi_level_percent": 100, "whole_band_gap_of_the_insulating_spin_eV": 1.45, "with_spin_orbit": {"sizes_of_spin_moments_μB": {"Np": 3.19}, "net_spin_moment_μB_per_formula_unit": 9.63}, "without_it_on_the_same_k_points": {"sizes_of_spin_moments_μB": {"Np": {"from": 3.14, "to": 3.46}}, "net_spin_moment_μB_per_formula_unit": 10.0}, "list_of_orders_from_another_structure_or_filling": [{"order": "spins opposed in 2/3 of the Np–Np pairs at 4.08 Å, 1/3 at 6.89 Å and 2/3 at 7.08 Å", "energy_meV_per_magnetic_atom": -126}, {"order": "spins opposed in none of the Np–Np pairs at 4.08 Å, all at 6.89 Å and none at 7.08 Å", "energy_meV_per_magnetic_atom": -116}, {"order": "spins opposed in 2/3 of the Np–Np pairs at 4.08 Å, 1/3 at 6.89 Å and 1/3 at 7.08 Å", "energy_meV_per_magnetic_atom": -110}, {"order": "spins opposed in 2/3 of the Np–Np pairs at 4.08 Å, 2/3 at 6.89 Å and 1/3 at 7.08 Å", "energy_meV_per_magnetic_atom": -83}, {"order": "parallel spins", "energy_meV_per_magnetic_atom": 0}]}, "ground_state": {"method": "r²SCAN", "program": "dft", "energy_above_hull_meV_per_atom": 24}, "notes_on_the_results": {"notes": ["Opposed spins lay about as low or lower in the rougher runs, and that order may not have been relaxed in the structure by which parallel spins then gained, so the kind of order isn't decided.", "By their coarse meshes of k-points, the list's energies can be several meV off.", "This is the lowest state found from six collinear starts. The list's distances and energies, per Np, are from rougher runs with fewer k-points, on the structure to which parallel spins first relaxed. With the two compared states relaxed and with the full k-points, the best other state lies 30 meV per Np higher. The list leaves out further states, from −78 up.", "Parallel spins gain 114 meV per Np by a distortion that changes the crystal's symmetry, to which an opposed order led, and the comparison allows for that. Much of that gain may come from another filling of the f orbitals, and not from the atoms' moves.", "A distortion to a lower symmetry strains the crystal by up to 0.4% and shifts atoms by up to 0.06 Å, which is averaged out in the structure that is given. Before that averaging, 2/3 of Np has 6 Se (2 at 2.86, 2 at 2.88 and 2 at 2.91 Å) and 1/3 has 6 Se (4 at 2.83 and 2 at 2.88 Å).", "The list is from before parallel spins gained 114 meV per Np, so its differences hold much of that gain, and aren't couplings of the spins.", "It is a half-metal, with its gap in the minority spin. r²SCAN puts the filled 5f levels of neptunium too high and the empty ones too low, which can close a gap, and then makes its magnetic order and spin polarisation unreliable.", "Spin–orbit coupling takes the ground state's density of states at the Fermi level from 0.23 to 0.40 per eV per atom."]}}